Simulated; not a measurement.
{"title": "Al(CH₃)₂* → AlCH₃* + CH₃*, at neighbouring atoms of two dimers in one row (Si–Al(CH₃)₂ and Si–CH₃) on Si(001)-2×1", "sort": "decomposition of an adsorbed fragment", "process": "epitaxy on Si from the vapour, or its doping, pretreatment or contamination", "equation": "Al(CH₃)₂* → AlCH₃* + CH₃*", "surface": "Si(001)-2×1: rows of dimers, eight to a cell. It is clean but for the reacting site. The site is neighbouring atoms of two dimers in one row (Si and Si), of which the first bears Al(CH₃)₂ and the second CH₃. In the equation, * marks a group on the surface.", "series": [{"series": "decomposition of an adsorbed fragment, as the site changes (reaction: Al(CH₃)₂* → AlCH₃* + CH₃*; crystal: Si; face: (001)-2×1; cover of the other sites: none; other atom's group: CH₃)", "what_changes": "the site", "here": "at neighbouring atoms of two dimers in one row (Si–Al(CH₃)₂ and Si–CH₃)"}, {"series": "decomposition of an adsorbed fragment, as the reaction changes (crystal: Si; face: (001)-2×1; cover of the other sites: none; site: neighbouring atoms of two dimers in one row; other atom's group: CH₃)", "what_changes": "the reaction", "here": "Al(CH₃)₂* → AlCH₃* + CH₃*, at neighbouring atoms of two dimers in one row (Si–Al(CH₃)₂ and Si–CH₃)"}, {"series": "decomposition of an adsorbed fragment, as the crystal changes (reaction: Al(CH₃)₂* → AlCH₃* + CH₃*; face: (001)-2×1; cover of the other sites: none; site: neighbouring atoms of two dimers in one row; other atom's group: CH₃)", "what_changes": "the crystal", "here": "Si, at neighbouring atoms of two dimers in one row (Si–Al(CH₃)₂ and Si–CH₃)"}], "method": {"slab": "The slab has 7 atomic layers, and was built at the bulk's r²SCAN+rVV10 lattice constants. Its lowest two layers are held, as is the underside's ending of H. The top's reconstruction and cover were chosen, and weren't tested against others. For this record DFT relaxed all but the 64 held atoms of the slab's 157 (AlSi₁₁₂C₃H₄₁), in a periodic cell of 15.37 by 15.37 Å at 90° (2.36 nm²) that is 25 Å high. Any DFT that went into making the slab beforehand, as for its lattice constants, was done in our DFT code, another plane-wave PAW code.", "dft": "Plane-wave PAW DFT in VASP 6.6.1, with a cutoff of 500 eV, the single k-point (0.25, 0.25), Gaussian smearing of 0.02 eV and a dipole correction. The PAW datasets are VASP's Al, C_GW_new, H_GW and Si, whose projectors are applied in real space on slabs. Structures were converged on r²SCAN+rVV10's own forces, to 0.03 eV/Å unless a doubt says otherwise, by our optimiser, in which a learned potential only chooses the next point, or for some of this step's minima by a preconditioned L-BFGS on DFT's forces alone. Each energy is then a single point from a fresh start, with its total moment held at a whole number. Where a closed shell on a slab had orbitals that polarise easily, or a narrow gap, a start with opposed moments was tried too, and a triplet if that won, if the gap was narrow or, in r²SCAN+rVV10, if one atom had filled and empty levels close together. A molecule with a small gap was tried at other total moments. Other methods began from r²SCAN+rVV10's moments, and on a slab kept an open shell's total. The lowest state is given, and that search can miss a lower one. The values in HSE06-D3(BJ), rev-vdW-DF2 and RPBE are such single points on r²SCAN+rVV10's structures, and not those methods' own minima or saddles. RPBE has no dispersion term, so can put a state that dispersion binds, as it does a large adsorbed molecule, far too high. Short launches in RPBE start each run, seed its spins, and print the charges of r²SCAN+rVV10's orbitals, which they then hold still. Their energies and forces, of which VASP can warn, aren't used.", "search": "Paths were searched with the potential PET-MAD (PET-MAD-S 1.6, learned from r²SCAN without spin), with D3(BJ) added. From 13 choices of reacting atoms it relaxed 112 poses with the bonds half made, tried to climb from 17 of them to saddles, and drove the bonds from 10 other starts, and found 7 paths, repeats included. The choices were of these sorts: the group's CH₃ moves to a surface Si atom that is bonded to its site, and its Al atom bonds to a surface Si atom that is bonded to its site; the group's CH₃ moves to a surface Si atom that is bonded to its site, and its Al atom bonds to a surface Si atom that is two bonds from its site; the group's CH₃ moves to a surface Si atom that is bonded to its site, and its Al atom bonds to a surface Si atom that is three or more bonds from its site; the group's CH₃ moves to a surface Si atom that is two bonds from its site, and its Al atom bonds to a surface Si atom that is bonded to its site; the group's CH₃ moves to a surface Si atom that is two bonds from its site, and its Al atom bonds to a surface Si atom that is three or more bonds from its site; the group's CH₃ moves to a surface Si atom that is three or more bonds from its site, and its Al atom bonds to a surface Si atom that is bonded to its site; the group's CH₃ moves to a surface Si atom that is three or more bonds from its site, and its Al atom bonds to a surface Si atom that is two bonds from its site; the group's CH₃ moves to a surface Si atom that is three or more bonds from its site, and its Al atom bonds to a surface Si atom that is three or more bonds from its site. One of the lowest paths was then tried in DFT. A path, or another reaction altogether, may exist.", "zero_point_terms": "They are harmonic, from the vibrations of 17 atoms at and around the reacting bonds, with all the others held. Each is for r²SCAN+rVV10's own states, and needn't suit a method whose value is between others. DFT's are from central differences of 0.03 Å, which soften the turning of an X–H, so that a free H₂'s or HF's reads up to about 200i cm⁻¹. "}, "known_errors": ["This sort of step missed our check against measurements. Against a barrier that we estimated from the measured lifetime of SiH₃ on Si(001) and an assumed prefactor, with zero-point terms added and the lowest of our mechanisms, r²SCAN+rVV10 was 0.34 eV too low (36% of its size). On the same structures the error was 0.34 eV (37%) in HSE06-D3(BJ), 0.53 eV (56%) in rev-vdW-DF2, 0.40 eV (43%) in RPBE. These checks, and any counts of repeated searches, are from calculations in our DFT code, another code. On our DFT code's structures for 81 cases, VASP's barriers and energies differed from that code's by a mean 0.016 eV in r²SCAN+rVV10 (1.4% of their mean size), by 0.009 eV or less in HSE06-D3(BJ) and RPBE (under 1%), and by 0.031 eV in rev-vdW-DF2 (3%). In the 38 quickest of 64 cases that were repeated whole, r²SCAN+rVV10's values differed by a median 0.013 eV (1%). But three of those searches ended with another path or site, and had values up to fourfold, or 1.5 eV, apart.", "In 94 random steps of this kind, a second search with two to four times the tries found a path more than 0.1 eV lower, or one with no barrier, in 6, where barriers averaged 1.0 eV. Six slower ones hadn't ended, and neither search can find a mechanism that wasn't among its routes.", "In our DFT code, a finer k-mesh moved barriers and reaction energies by under 0.01 eV on average (under 1%), and by 0.17 eV at most.", "Energies are electronic ones, extrapolated to no smearing, with no zero-point, thermal or entropy terms and no spin–orbit coupling. They hold for this slab and coverage, and the slab's size wasn't varied for this case."], "doubts": ["Some of these results are doubtful; see the notes after them."], "reacting_bonds": {"where_the_product's_search_began": "the group's CH₃ moves to a surface Si atom that is bonded to its site, and its Al atom bonds to a surface Si atom that is two bonds from its site", "bonds_to_form": ["C154–Si12", "Al149–Si7"], "bonds_to_break": ["Al149–C154"]}, "outcome": "No path for this step was found, so the barrier is unknown. One search ended thus: “The search hadn't ended after 474 DFT calculations.” The product is the lowest that a separate search with the potential found, relaxed by DFT.", "values": [{"quantity": "barrier", "definition": "No path was found.", "eV": null}, {"quantity": "reaction energy", "definition": "The energy of the surface after the step less that of the surface before the step. It's negative where the step releases energy. The surface after is the lowest of 2 relaxed forms.", "eV": {"r²SCAN+rVV10": -1.28, "HSE06-D3(BJ)": -1.31, "rev-vdW-DF2": -1.09, "RPBE": -1.03}, "agreement": "The slab's 3 methods with dispersion agree on the sign, and span 0.22 eV, or 17% of r²SCAN+rVV10's value. RPBE, without dispersion, has the same sign as r²SCAN+rVV10.", "zero_point_term_to_add_eV": {"r²SCAN+rVV10": 0.07}}], "notes": ["HSE06-D3(BJ)'s exact exchange is on VASP's coarser grid (PRECFOCK = Fast). "], "states": {"about": "All of these are r²SCAN+rVV10's, unless a key names another method. An atom's number is its place in the cell, and a bonded neighbour is any atom within about 1.3 times the sum of the covalent radii, which at a saddle can be a mere contact. Energies count from the surface before the step, with any arriving gas far away. An atom's moment is that within its Voronoi cell. A slab's gap and edges are those of the whole thin slab at its k-points, surface states and underside included, so they aren't the material's own. Those points omit Γ, so they can overstate even the slab's gap, and serve only to compare states. The dipole is the whole cell's, and is positive where its positive end is on top. Bader's charges are left out where their basins were doubtful, and on a slab with covalent bonds between like atoms, where their signs can mislead. Hirshfeld's are on another scale, and are usually several times smaller. ", "in_order": [{"state": "the surface before the step", "is": "a minimum", "energy_eV": 0.0, "lengths_Å": {"C154–Si12": 4.21, "Al149–Si7": 2.67, "Al149–C154": 1.96}, "bonded_neighbours_Å": {"Si7": "Si8 2.34, Si23 2.38, Si19 2.39, Al149 2.67", "Si12": "Si24 2.32, Si28 2.33, Si11 2.38", "Al149": "C154 1.96, C150 1.96, Si11 2.58, Si7 2.67", "C154": "H157 1.10, H156 1.10, H155 1.10, Al149 1.96"}, "hirshfeld_charges_e": {"Si7": -0.05, "Si12": 0.04, "Al149": 0.33, "C154": -0.27}, "moments_muB": {"cell": 0.0, "Si16": 0.59, "Si12": -0.51, "Si8": -0.11}, "gap_eV": {"r²SCAN+rVV10": 0.52, "HSE06-D3(BJ)": 0.8}, "band_edges_from_the_vacuum_eV": {"r²SCAN+rVV10": {"highest_filled": -5.11, "lowest_empty": -4.59}, "HSE06-D3(BJ)": {"highest_filled": -5.21, "lowest_empty": -4.4}}, "dipole_e_Å": -0.15}, {"state": "the surface after the step", "is": "a minimum", "energy_eV": -1.28, "lengths_Å": {"C154–Si12": 1.88, "Al149–Si7": 2.47, "Al149–C154": 4.56}, "bonded_neighbours_Å": {"Si7": "Si8 2.39, Si19 2.39, Si23 2.40, Al149 2.47", "Si12": "C154 1.88, Si24 2.34, Si28 2.36, Si11 2.41", "Al149": "C150 1.95, Si11 2.46, Si7 2.47, Si23 2.80", "C154": "H155 1.09, H157 1.09, H156 1.09, Si12 1.88"}, "hirshfeld_charges_e": {"Si7": -0.06, "Si12": 0.12, "Al149": 0.31, "C154": -0.2}, "moments_muB": {"cell": 0.0, "Si16": 0.64, "Si8": -0.63}, "gap_eV": {"r²SCAN+rVV10": 0.59, "HSE06-D3(BJ)": 0.95}, "band_edges_from_the_vacuum_eV": {"r²SCAN+rVV10": {"highest_filled": -4.94, "lowest_empty": -4.35}, "HSE06-D3(BJ)": {"highest_filled": -5.1, "lowest_empty": -4.15}}, "dipole_e_Å": 0.21}]}, "structures": {"about": "Positions in Å of the reacting groups and the atoms that hold them, with the vacuum along +z. The slab is periodic in its plane, so two bonded atoms may be printed a cell apart. The minima and saddles are r²SCAN+rVV10's.", "the surface before the step": "Si7 8.23 3.94 15.12; Si8 10.50 3.90 14.55; Si11 8.30 7.60 15.09; Si12 10.66 7.70 14.82; Si19 7.77 1.95 13.87; Si23 7.83 5.78 13.66; Si24 11.47 5.82 13.73; Si28 11.44 9.63 13.79; Al149 7.75 5.86 16.91; C150 5.83 5.88 17.31; C154 9.17 5.77 18.26; H155 9.11 6.63 18.94; H156 9.09 4.86 18.87; H157 10.17 5.78 17.81", "the surface after the step": "Si7 8.36 3.95 15.05; Si8 10.74 3.91 14.90; Si11 8.42 7.60 15.02; Si12 10.82 7.65 15.00; Si19 7.78 1.93 13.89; Si23 7.85 5.77 13.58; Si24 11.44 5.79 13.72; Si28 11.41 9.58 13.78; Al149 7.39 5.81 16.34; C150 5.73 5.90 17.36; C154 11.56 7.62 16.73; H155 11.23 8.48 17.31; H156 12.65 7.63 16.68; H157 11.25 6.71 17.25"}, "notes_on_the_results": {"doubts": ["A further relaxation, which began with an unpaired electron on each lone dangling bond, lowered the surface before the step by 0.07 eV in r²SCAN+rVV10, and the values use that form. The way to it wasn't calculated, and any other state with two such bonds may be too high by about as much.", "As relaxed, the surface differs from the surface as it was built and described: it has gained 1 Si–Al bond."]}, "run_times": ["relaxations with the learned potential PET-MAD and D3(BJ) (157 atoms): 142 s on 8 vCPUs (Intel Xeon).", "r²SCAN+rVV10 relaxation in VASP, with the learned potential PET-MAD choosing the steps, 9 runs (157 to 160 atoms): 1,097 to 5,415 s each on 32 vCPUs (AMD EPYC, Intel Xeon).", "r²SCAN+rVV10 single point in VASP, after a rough start in RPBE, 14 runs (157 atoms): 1,041 to 6,855 s each on 32 vCPUs (AMD EPYC, Intel Xeon).", "search for the step's paths with the learned potential PET-MAD and D3(BJ) (157 atoms): 3,985 s on 16 vCPUs (AMD EPYC).", "r²SCAN+rVV10 search for saddles and their ends in VASP, with the learned potential PET-MAD choosing the steps (157 atoms): 86,583 s on 32 vCPUs (Intel Xeon).", "search for the lowest product with the learned potential PET-MAD and D3(BJ) (157 atoms): 527 s on 16 vCPUs (AMD EPYC).", "rev-vdW-DF2 single point in VASP, after a rough start in RPBE, 2 runs (157 atoms): 743 to 787 s each on 16 vCPUs (AMD EPYC, Intel Xeon).", "RPBE single point in VASP, after a rough start in RPBE, 2 runs (157 atoms): 495 to 632 s each on 16 vCPUs (AMD EPYC, Intel Xeon).", "HSE06-D3(BJ) single point in VASP, after a rough start in RPBE, 2 runs (157 atoms): 2,554 to 3,337 s each on 32 vCPUs (AMD EPYC).", "r²SCAN+rVV10 force constants by finite differences in VASP, 2 runs (157 atoms): 19,245 to 27,343 s each on 32 vCPUs (AMD EPYC, Intel Xeon).", "r²SCAN+rVV10 relaxation in VASP, by a preconditioned L-BFGS, 6 runs (157 atoms): 1,664 to 4,789 s each on 32 vCPUs (AMD EPYC, Intel Xeon)."]}